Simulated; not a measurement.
{"formula": "BaLa2NbN4", "space_group": "Cmcm", "property": "plasma frequency and Fermi velocity", "method": {"name": "r²SCAN", "program": "The DFT code and BoltzTraP2 26.3.1", "known_error": "In our tests on 28 metals, its plasma frequencies missed the measured ones by 13% in the median and were mostly too high, most of all in the magnets Fe and FeSn, at 1.7 and 2.6 times the measured."}, "notes": ["BoltzTraP2 interpolated the bands from 949 irreducible k-points. The sums over the Fermi surface are at 300 K, without spin–orbit coupling. The plasma frequency is Drude's, unscreened. All electrons are taken to have one mean free path λ, which isn't calculated. Correlations that make electrons heavier are left out."], "values": {"plasma_frequency_eV": 2.55, "rms_fermi_velocity_1e5_m_per_s": 3.43, "resistivity_times_mean_free_path_1e-16_ohm_m2": 28.3, "lowest_plasma_frequency_eV": 2.02, "highest_plasma_frequency_eV": 3.08, "resistivity_times_mean_free_path_along_best_axis_1e-16_ohm_m2": 19.4, "resistivity_times_mean_free_path_along_worst_axis_1e-16_ohm_m2": 42.1}, "structure": {"cell": {"a": 3.621, "b": 12.99, "c": 12.758}, "sites": [["Ba", "4c", 0, 0.0906, 0.25], ["La", "8f", 0, 0.371, 0.0346], ["Nb", "4c", 0, 0.8254, 0.25], ["N", "4a", 0, 0, 0], ["N", "4c", 0, 0.4035, 0.25], ["N", "8f", 0, 0.2593, 0.6286]], "relaxed_in": "r²SCAN", "starting_structure": "a calculated one from the Alexandria database"}, "ground_state": {"method": "r²SCAN", "program": "dft", "energy_above_hull_meV_per_atom": 90, "magnetic_order": "none"}, "notes_on_the_results": {"notes": ["The plasma frequency is 3.08 eV along a, 2.43 along b and 2.02 along c, with a root mean square of 2.55. On their own k-mesh, these sums have 0.40 states per eV and atom at the Fermi level.", "The resistivity times λ is 19.4 × 10⁻¹⁶ Ω m² along a, 32.8 along b and 42.1 along c, with a harmonic mean of 28.3."]}, "run_times": {"this_property": ["r²SCAN single point with band energies, 7 runs (16 atoms, 225 k-points): from 11 s (bands at 68 k-points) to 2.2 min (bands at 949 k-points) on 16 vCPUs, summing to 4.3 min.", "BoltzTraP2, band interpolation and Boltzmann transport, 4 runs (16 atoms): from 2 s (4 bands, 68 irreducible k-points) to 6 s (6 bands, 949 irreducible k-points) on 4 vCPUs (Intel Xeon), summing to 13 s.", "Together these used 70 vCPU-minutes."]}}